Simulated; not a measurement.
{"formula": "Dy", "space_group": "P6_3/mmc", "property": "sound speeds, the Debye temperature, and rough estimates of the thermal conductivity", "method": {"name": "Christoffel's equation for sound, starting from the crystal as relaxed in optB88-vdW", "program": "VASP 6.6.1", "run_in": "optB88-vdW", "by_quantity": ["Debye temperature, longitudinal speed of sound, transverse speed of sound: optB88-vdW, from the elastic constants"], "in_general": "The elastic constants, from strained cells in the ground state's own method, give the speeds and the Debye temperature. Cahill's model gives the conductivity of a glass, and Slack's formula a rough one for the crystal, with no scattering calculated and the anharmonicity guessed from Poisson's ratio. In our test on 51 measured crystals, with r²SCAN's elastic constants, Slack's was typically off by a factor of 2.6, either way. The ground state's own program gives the stresses. Our own scripts fit the elastic constants to them, and apply the published formulas.", "caveats": ["Our PAW files hold the 4f electrons of Dy in the core, as those of a trivalent ion, so its 4f moments and levels are left out unless a method treats that shell by name."]}, "values": {"longitudinal_sound_speed_of_a_polycrystal_in_km/s": 2.94, "shear_sound_speed_of_a_polycrystal_in_km/s": 1.68, "Debye_mean_of_the_sound_speeds_in_km/s": 1.87, "highest_sound_speed_in_any_direction_in_km/s": 3.16, "lowest_sound_speed_in_any_direction_in_km/s": 1.64, "acoustic_impedance_of_a_polycrystal_in_MRayl": 25.8, "Debye_temperature_from_the_elastic_constants_in_K": 178, "least_lattice_thermal_conductivity_at_300_K_by_Cahill's_model_in_W/(m_K)": 0.35, "lattice_thermal_conductivity_at_300_K_by_Slack's_formula_in_W/(m_K)": null}, "structure": {"cell": {"a": 3.569, "c": 5.575}, "sites": [["Dy", "2c", "1/3", "2/3", 0.25]], "relaxed_in": "optB88-vdW", "starting_structure": "a measured one from the Crystallography Open Database"}, "notes_on_the_results": {"notes": ["Sound, from the elastic constants by VASP's optB88-vdW: in a polycrystal 2.94 km/s lengthwise and 1.68 in shear, from a bulk modulus of 42.9 GPa, a shear modulus of 24.9 GPa and a density of 8.78 g/cm³. Its acoustic impedance is 25.8 MRayl.", "The three waves' speeds in km/s are 2.89, 1.69 and 1.64 along a; 3.16, 1.64 and 1.64 along c. Over all directions they range from 1.64 to 3.16.", "Debye temperature: 178 K, from a mean speed of 1.87 km/s, which is over the single crystal's directions and weights the slowest waves most.", "Cahill's model gives 0.35 W/(m K) at 300 K for the conductivity that its lattice would have as a glass, which is roughly the least that it could have.", "In optB88-vdW it is a metal, whose electrons carry and scatter heat, so Slack's estimate is left out."]}, "run_times": {"this_calculation": ["The learned potential PET-OMat, finite-difference Hessian to precondition DFT's relaxation, 4 runs (2 atoms): 1 to 12 s each on 4 vCPUs (AMD EPYC), summing to 25 s.", "VASP, optB88-vdW relaxation in a fixed cell for the elastic constants, 4 runs (2 atoms, 7,935 k-points): from 62 s (1 step) to 5.7 min (3 steps) on 16 vCPUs, summing to 12 min.", "Together these used 3.3 vCPU-hours."]}}